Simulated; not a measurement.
{"formula": "Cs3InO3", "space_group": "C2/m", "property": "spin–orbit splittings at the band edges", "method": {"name": "r²SCAN with spin–orbit coupling", "program": "dft", "known_error": "In our tests on 11 semiconductors with no atom heavier than tellurium, r²SCAN's split-off energies were typically 5% under the measured ones (in Carrier and Wei, arXiv:cond-mat/0403409), while its gaps are usually too narrow, and its spin splittings have had only one test against measurement (Sakano et al., arXiv:1205.3005)."}, "notes": ["The bands, and so the gap, were made self-consistent with spin–orbit coupling, with no atom moved.", "The crystal has an inversion, which with time reversal keeps every level twofold, so no band's spins are split.", "The remaining notes are on the crystal's structure and ground state.", "The gap in r²SCAN+rVV10 is typically 20 to 30% too narrow, by our tests."], "caution": "The crystal's structure or ground state is in some doubt; see the notes after the results.", "structure": {"cell": {"a": 7.877, "b": 12.226, "c": 7.329, "beta": 102.77}, "sites": [["Cs", "4g", 0, 0.1984, 0], ["Cs", "4h", 0, 0.2621, 0.5], ["Cs", "4i", 0.3655, 0, 0.1558], ["In", "4i", 0.1712, 0, 0.6514], ["O", "4i", 0.0996, 0, 0.3537], ["O", "8j", 0.2063, 0.3622, 0.2288]], "relaxed_in": "r²SCAN+rVV10", "starting_structure": "a calculated one from the Open Quantum Materials Database"}, "values": {"r²SCAN_gap_without_the_coupling_eV": 2.81, "r²SCAN_gap_with_the_coupling_eV": 2.81, "valence_top_at": "Γ", "conduction_bottom_at": "Γ", "valence_spin_splitting_meV": 0, "valence_spin_splitting_coefficient_α_eV_Å": 0, "conduction_spin_splitting_meV": 0, "conduction_spin_splitting_coefficient_α_eV_Å": 0}, "ground_state": {"method": "r²SCAN+rVV10", "program": "dft", "energy_above_hull_meV_per_atom": 8, "magnetic_order": "none"}, "notes_on_the_results": {"notes": ["Without the coupling, neither edge is a threefold level that lies clear of the other bands, so no split-off energy is given.", "The remaining notes are on the crystal's structure and ground state.", "The crystal lies 8 meV per atom above another structure of this formula, one from the Materials Project in space group P2_1/c."]}, "run_times": {"this_property": ["r²SCAN single point (14 atoms, 30 k-points): 12 s on 4 vCPUs (Intel Xeon).", "r²SCAN single point (14 atoms, 5×5×5 k-mesh): 9 s on 16 vCPUs (Intel Xeon).", "r²SCAN single point with band energies (14 atoms, 30 k-points, bands at 76 k-points): 20 s on 16 vCPUs (Intel Xeon).", "r²SCAN single point with band energies (14 atoms, 30 k-points, bands at 27 k-points): 18 s on 4 vCPUs (Intel Xeon).", "r²SCAN+SOC single point with band energies (14 atoms, 30 k-points, with a search for the band edges over many further k-points): 27 s on 16 vCPUs (Intel Xeon).", "Together these used 17 vCPU-minutes."]}}